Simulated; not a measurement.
{"formula": "Ca6TeSe5", "space_group": "C2/m", "property": "Bader charges", "method": {"name": "r²SCAN+rVV10, with Bader's analysis of the density", "program": "our DFT code", "known_error": "In our tests on over 100 crystals, our DFT code's and VASP's mean charges of an element differed by 0.01 e in the median, and by about 0.3 e at most, in perchlorates, where our DFT code's match a calculation with all the electrons."}, "notes": ["A Bader charge is not an oxidation state: in a salt it's usually smaller, and in an alloy it also counts how the atoms share the space.", "Our own script averages the atoms' charges, and gives any maximum of the density on a bond between two like atoms of a non-metal or metalloid to those atoms.", "The values leave out spin–orbit coupling.", "The remaining notes are on the crystal's structure and ground state.", "The gap in r²SCAN+rVV10 is typically 20 to 30% too narrow, by our tests.", "With spin–orbit coupling a gap in r²SCAN+rVV10 is usually too narrow, so it needn't be nearer the real one than the gap without."], "structure": {"cell": {"a": 7.333, "b": 12.696, "c": 7.328, "beta": 109.5}, "sites": [["Ca", "4i", 0.2591, 0, 0.7443], ["Ca", "8j", 0.2427, 0.3277, 0.7452], ["Te", "2a", 0, 0, 0], ["Se", "2d", 0, 0.5, 0.5], ["Se", "4g", 0, 0.3334, 0], ["Se", "4h", 0, 0.1649, 0.5]], "relaxed_in": "r²SCAN+rVV10", "starting_structure": "a calculated one from the Alexandria database"}, "values": {"mean_charges_e": {"Ca": 1.49, "Te": -1.44, "Se": -1.51}, "mean_basin_volumes_Å3": {"Ca": 14.0, "Te": 45.0, "Se": 38.6}}, "ground_state": {"method": "r²SCAN+rVV10", "program": "our DFT code", "energy_above_hull_meV_per_atom": 16, "magnetic_order": "none"}, "run_times": {"this_property": ["Our DFT code, r²SCAN+rVV10 single point with Bader charges (12 atoms, 5×5×5 k-mesh): 12 s on 16 vCPUs (AMD EPYC)."]}}